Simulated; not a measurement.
{"formula": "Hf5ZrFe6", "space_group": "Cmmm", "property": "magnetic ground state among collinear orders", "method": {"name": "r²SCAN", "program": "dft", "known_error": "On metals of V to Ni other than oxides and halides in our tests, it told rightly whether a magnet has a net moment or is an antiferromagnet in 82 of 96, made strong magnets' net moments 14% too large on average, and gave moments to 13 of 22 that have no magnetic order. Its competing phases and elements may have used any of our builds. Put on one zero, their energies agreed within 0.13 meV per atom in nine of ten, but about one magnetic run in fifty ended in another state."}, "notes": ["The moments are spins alone, and a site's is that within a sphere whose radius is about 0.4 of its atom's shortest bond.", "A label such as Fe1 counts that element's sites, in the structure's order.", "The values with spin–orbit coupling rest on a further run, with no atom moved and the spins started along c. All the others leave it out.", "r²SCAN puts the magnetic metals Cr, Fe and Co too low in energy beside many of their compounds, so one that has been made can seem unstable, most of all where that element is among its competing phases.", "Plain r²SCAN's moments in the antiferromagnetic metals that we tested were about right where the measured ones are large, but 1 to 2 μB too high where those are about 2 μB or less. Plain r²SCAN also gives moments, small or large, to many metals that have no magnetic order."], "caution": "Some of these results are doubtful; see the notes after them.", "structure": {"cell": {"a": 4.459, "b": 13.38, "c": 6.236}, "sites": [["Hf", "2a", 0, 0, 0], ["Hf", "4i", 0, 0.3333, 0], ["Hf", "4j", 0, 0.3325, 0.5], ["Zr", "2d", 0, 0, 0.5], ["Fe", "4l", 0, 0.5, 0.2489], ["Fe", "8n", 0, 0.1672, 0.2494]], "relaxed_in": "r²SCAN", "starting_structure": "a calculated one from the Alexandria database"}, "values": {"magnetic_order": "antiferromagnetic", "kind_of_order_is_decided_in_this_method": true, "net_moment_μB_per_formula_unit": 0.0, "site_moments_μB": {"Fe1": [1.06, -1.06], "Fe2": [1.04, -1.04]}, "with_spin_orbit": {"sizes_of_spin_moments_μB": {"Fe": 0.96}}, "without_it_on_the_same_k_points": {"sizes_of_spin_moments_μB": {"Fe": 0.96}}, "list_of_orders": [{"order": "spins opposed in half of the Fe2–Fe2 pairs at 3.11 Å, none of the Fe1–Fe1 pairs at 3.13 Å, half of the Fe1–Fe2 pairs at 3.13 Å, none of the Fe2–Fe2 pairs at 3.13 Å, none at 3.15 Å, all of the Fe1–Fe2 pairs at 4.41 Å, half at 4.43 Å and half at 4.44 Å", "energy_meV_per_magnetic_atom": -21}, {"order": "the ground state's order (spins opposed in none of the Fe2–Fe2 pairs at 3.11 Å, all of the Fe1–Fe1 pairs at 3.13 Å, none of the Fe1–Fe2 pairs at 3.13 Å, all of the Fe2–Fe2 pairs at 3.13 Å, all at 3.15 Å, none of the Fe1–Fe2 pairs at 4.41 Å, all at 4.43 Å and all at 4.44 Å)", "energy_meV_per_magnetic_atom": -14.6}, {"order": "spins opposed in half of the Fe2–Fe2 pairs at 3.11 Å, none of the Fe1–Fe1 pairs at 3.13 Å, half of the Fe1–Fe2 pairs at 3.13 Å, none of the Fe2–Fe2 pairs at 3.13 Å, none at 3.15 Å, none of the Fe1–Fe2 pairs at 4.41 Å, half at 4.43 Å and half at 4.44 Å (0.7 μB on Fe)", "energy_meV_per_magnetic_atom": -5.3}, {"order": "parallel spins on Fe1 (0.2 to 0.7 μB on Fe)", "energy_meV_per_magnetic_atom": 0}, {"order": "spins opposed in all of the Fe2–Fe2 pairs at 3.11 Å, all of the Fe1–Fe1 pairs at 3.13 Å, half of the Fe1–Fe2 pairs at 3.13 Å, none of the Fe2–Fe2 pairs at 3.13 Å, none at 3.15 Å, half of the Fe1–Fe2 pairs at 4.41 Å, half at 4.43 Å and half at 4.44 Å (0.3 to 0.6 μB on Fe)", "energy_meV_per_magnetic_atom": 1.2}]}, "ground_state": {"method": "r²SCAN", "program": "dft", "energy_above_hull_meV_per_atom": 85}, "notes_on_the_results": {"notes": ["By their coarse meshes of k-points, the list's energies can be several meV off.", "Spins are opposed in all of the Fe1–Fe1 pairs at 3.11 Å and in all of the Fe2–Fe2 pairs at 3.12 Å. The spins form alternating (001) layers, 3.1 Å apart.", "This is the lowest state found from 41 collinear starts. The list's distances and energies, per Fe, are from rougher runs with fewer k-points, on the structure relaxed from parallel spins. With the two compared states relaxed and with the full k-points, this state lies 20 meV per Fe below the state whose large Fe spins are parallel. The order that is lowest in the list ends 0.4 meV per Fe above this one. The list leaves out further states, from −3.5 up."]}}